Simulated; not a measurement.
{"formula": "C6H20Cl4N4", "space_group": "C2/m", "property": "effective masses", "method": {"name": "r²SCAN+rVV10 without spin–orbit coupling or phonons, as the bare bands' conductivity masses, averaged over each edge's carriers at 300 K", "program": "The DFT code and BoltzTraP2 26.3.1"}, "notes": ["A carrier's mass is the harmonic mean over directions.", "The distance to the next band is the least at one k-point, among the states within 0.1 eV of the edge.", "Coordinates of k are in the reciprocal axes of the conventional cell.", "The remaining notes are on the crystal's structure and ground state.", "In a crystal of molecules, the gap in r²SCAN+rVV10 was typically 35 to 45% narrower than by G₀W₀ in our tests."], "values": {"electron_mass_mₑ": 4.6, "electron_masses_by_direction_mₑ": {"at 4° from the normal to the bc plane": 2.8, "along b": 4.8, "at 4° from c": 11}, "electron_density_of_states_mass_mₑ": 4.3, "effective_density_of_conduction_states_at_300_K_per_cm3": 2.3e+20, "conduction_bottom_at": "zone-boundary point k = (0, 0, 0.5)", "distance_to_the_next_conduction_band_eV": 1.33, "hole_mass_mₑ": 6.2, "hole_masses_by_direction_mₑ": {"at 12° from the normal to the bc plane": 3.2, "at 12° from c": 11, "along b": 12}, "hole_density_of_states_mass_mₑ": 12, "effective_density_of_valence_states_at_300_K_per_cm3": 9.8e+20, "valence_top_at": "zone-boundary point k = (1, 0, 0)", "distance_to_the_next_valence_band_eV": 0.01}, "structure": {"cell": {"a": 11.597, "b": 8.047, "c": 6.709, "beta": 101.55}, "sites": [["C", "4g", 0, 0.0835, 0], ["C", "8j", 0.1071, 0.1855, 0.085], ["H", "8j", 0.0255, 0.3276, 0.289], ["H", "8j", 0.1099, 0.1685, 0.4008], ["H", "8j", 0.1145, 0.2904, 0.9846], ["H", "8j", 0.1722, 0.3392, 0.3308], ["H", "8j", 0.189, 0.1161, 0.1057], ["N", "8j", 0.1016, 0.2588, 0.2886], ["Cl", "4i", 0.1726, 0, 0.6513], ["Cl", "4i", 0.385, 0, 0.2887]], "relaxed_in": "r²SCAN+rVV10", "starting_structure": "a measured one from the Crystallography Open Database"}, "ground_state": {"method": "r²SCAN+rVV10", "program": "dft", "energy_above_hull_meV_per_atom": 119, "magnetic_order": "none"}, "notes_on_the_results": {"on_the_method": {"known_error": "We have no test on crystals of molecules or on bands as narrow as its electrons' and holes', whose masses depend strongly on the functional, and whose real carriers often hop as small polarons."}}, "run_times": {"this_property": ["r²SCAN+rVV10 single point with band energies, 5 runs (34 atoms, 30 k-points): from 10 s (bands at 55 k-points) to 22 s (bands at 320 k-points) on 16 vCPUs (AMD EPYC), summing to 85 s.", "BoltzTraP2, band interpolation and Boltzmann transport (34 atoms, 6 bands, 468 irreducible k-points): 5 s on 4 vCPUs (Intel Xeon).", "Together these used 23 vCPU-minutes."]}}